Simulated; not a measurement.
{"material": "amorphous Ti₅₈Ta₄₂ oxide", "family": "amorphous high-κ oxides", "design": {"base": "Ta", "second": "Ti", "second_percent": 58, "third": null, "third_percent": 0, "fourth": null, "fourth_percent": 0, "nitrogen": 0}, "nominal_atomic_percent": {"O": 68.85, "Ta": 13.08, "Ti": 18.07}, "method": "One cell of this glass, which learned potentials quenched from the melt and DFT then relaxed. One cell's values scatter about the glass's. Springs kept the hot anions from pairing. So fast a quench leaves more disorder than a real glass has, and the composition may really crystallise or unmix. VASP then calculated the cells in r²SCAN+rVV10 at one k-point, without spin. A cell counts as relaxed if no force is over 0.15 eV/Å. A learned potential proposes how the ions follow a strain or a field, and directions in which it slides are pinned. That can leave one cell's modulus a fifth too high. The moduli are Voigt's averages, an upper bound. Neighbours are counted within 1.32 times the cation's usual distance to its three nearest anions, and their means are over the cations. The mean bond length averages each kind of bond's median. The formation energy is from the elements' crystals and molecules, whose runs had their own cutoff and k-meshes, with no correction. The electrons' responses are plain r²SCAN's. The spectrum is of independent electrons on a finer mesh, with the empty bands raised by HSE06's shift. Tauc's line is fitted where α is 30,000 to 200,000 per cm, and no gap is given where it ends well below the cells' lowest transitions. The index is at 633 nm, from ε∞ in a finite field, with that spectrum's dispersion.", "check_against_measurements": {"summary": "Against measurements on dense films and bulk glasses of oxides and oxynitrides, this method's mean error, and its root-mean-square error in a change, were: density 1% low and 5% (45 cases); Young's modulus 18% low and 21% (29 cases); index 1% high and 3% (34 cases); dielectric constant κ 3% low and 37% (76 cases); Tauc gap 13% low and 23% (31 cases, and 1 with no value). Over amorphous materials of all sorts, they were 1% high and 2% for 50 bond lengths, and 1% high and 13% for 53 coordination numbers. No formation energy or thermal conductivity was compared.", "properties": {"density": {"bar": "met", "least_change_taken_as_resolved": "12%"}, "Young's modulus": {"bar": "missed, with an error in a change of 21% (23% among films), against a bar of 11% and 64% for predicting no change", "least_change_taken_as_resolved": "26%"}, "refractive index": {"bar": "missed, with an error in a change of 4.1% among films, against a bar of 3.5% and 19% for predicting no change", "least_change_taken_as_resolved": "7%"}, "dielectric constant κ": {"bar": "missed, with an error in a change of 37% (45% among films), against a bar of 15% and 90% for predicting no change", "least_change_taken_as_resolved": "57%"}, "Tauc gap": {"bar": "missed, with an error in a change of 23%, against a bar of 9% and 39% for predicting no change", "least_change_taken_as_resolved": "26%"}, "mean bond length": {"bar": "missed, with an error in a change of 2.7% among films, against a bar of 2% and 22% for predicting no change", "least_change_taken_as_resolved": "4%"}, "mean coordination number": {"bar": "missed, with an error in a change of 13% (15% among films), against a bar of 10% and 69% for predicting no change", "least_change_taken_as_resolved": "17%"}}}, "atoms_in_the_cell": {"O": 71, "Ta": 14, "Ti": 18}, "density_g_per_cm3": 5.861, "youngs_modulus_gpa": 105.981, "mean_coordination": 5.719, "mean_bond_length_angstrom": 1.959, "formation_energy_ev_per_atom": -3.162, "bulk_modulus_gpa": 87.902, "shear_modulus_gpa": 40.791, "failures": [], "structure_from_the_learned_potential": {"cubic_cell_side_angstrom": 10.878, "positions_angstrom": {"O": [[0.884, 9.226, 4.945], [0.854, 4.66, 0.262], [1.664, 5.0, 8.36], [1.038, 2.611, 2.207], [9.141, 1.323, 2.193], [5.249, 10.675, 0.706], [5.26, 5.977, 10.866], [1.868, 0.876, 5.188], [10.064, 5.109, 4.769], [5.436, 1.833, 5.21], [3.349, 6.878, 9.05], [5.095, 8.289, 7.607], [6.523, 0.405, 3.194], [10.848, 6.966, 7.114], [1.926, 2.045, 10.003], [5.209, 0.105, 6.784], [6.142, 9.108, 4.957], [7.913, 7.014, 3.21], [9.333, 2.148, 6.71], [1.114, 2.025, 7.634], [7.806, 0.006, 10.718], [9.504, 5.53, 9.435], [9.361, 8.501, 9.252], [8.223, 10.692, 5.451], [9.933, 4.34, 2.241], [4.985, 6.417, 3.069], [8.023, 2.351, 4.47], [8.677, 5.203, 6.792], [8.759, 8.047, 6.238], [9.053, 9.554, 3.25], [7.325, 6.856, 8.16], [4.796, 4.583, 4.888], [4.053, 0.324, 3.402], [0.457, 10.096, 9.271], [2.9, 8.623, 3.033], [10.796, 2.886, 4.894], [3.263, 10.75, 8.706], [0.005, 0.568, 0.445], [10.772, 8.975, 0.884], [2.232, 8.799, 7.376], [9.26, 0.755, 9.084], [0.925, 7.064, 9.578], [1.304, 10.454, 2.514], [10.33, 10.571, 6.744], [3.537, 1.809, 1.222], [5.987, 8.35, 10.067], [6.745, 6.822, 5.469], [3.107, 4.141, 10.089], [9.131, 3.056, 10.804], [7.018, 1.37, 8.215], [2.454, 9.725, 0.228], [9.126, 6.406, 0.971], [5.313, 5.367, 8.083], [6.41, 2.059, 0.402], [1.888, 4.874, 3.851], [2.678, 3.629, 6.443], [10.332, 0.48, 4.272], [2.793, 6.943, 0.833], [3.389, 4.377, 1.69], [7.274, 3.702, 9.171], [7.694, 4.713, 4.439], [5.735, 3.0, 2.723], [6.693, 3.451, 6.546], [2.731, 6.414, 6.163], [3.721, 9.715, 5.426], [9.978, 7.567, 4.211], [4.259, 2.534, 8.161], [0.53, 7.2, 2.255], [7.527, 9.706, 7.68], [6.104, 8.624, 2.169], [8.468, 8.877, 0.838]], "Ta": [[2.333, 10.159, 4.162], [9.844, 9.399, 5.029], [9.856, 4.745, 0.4], [7.774, 1.977, 9.998], [9.294, 6.943, 8.263], [9.591, 7.824, 2.167], [1.781, 8.536, 1.536], [9.73, 10.075, 10.412], [1.771, 7.041, 7.654], [5.226, 1.314, 1.819], [6.614, 9.378, 0.53], [2.473, 3.236, 8.396], [6.232, 3.502, 4.444], [0.26, 1.347, 6.107]], "Ti": [[8.349, 0.7, 3.687], [6.755, 8.331, 6.671], [9.028, 3.64, 5.568], [6.228, 7.588, 3.683], [5.179, 6.812, 9.186], [2.396, 3.138, 0.748], [0.303, 4.128, 3.555], [8.643, 6.428, 4.967], [7.013, 4.812, 7.816], [0.069, 1.028, 2.209], [4.264, 5.915, 1.485], [5.58, 1.908, 7.159], [1.865, 0.085, 9.893], [2.061, 5.87, 10.194], [3.043, 4.876, 5.275], [5.276, 10.82, 4.765], [3.872, 9.685, 7.381], [8.482, 0.306, 7.37]]}}, "structure_relaxed_by_dft": {"cubic_cell_side_angstrom": 10.868, "positions_angstrom": {"O": [[0.886, 9.229, 4.947], [0.845, 4.657, 0.273], [1.651, 4.996, 8.329], [1.037, 2.606, 2.206], [9.132, 1.288, 2.177], [5.226, 10.664, 0.72], [5.253, 5.981, 10.843], [1.885, 0.887, 5.179], [10.059, 5.093, 4.767], [5.462, 1.829, 5.201], [3.338, 6.877, 9.041], [5.072, 8.277, 7.583], [6.517, 0.396, 3.19], [10.847, 6.965, 7.083], [1.923, 2.064, 10.006], [5.213, 0.099, 6.776], [6.144, 9.096, 4.956], [7.914, 7.021, 3.231], [9.326, 2.149, 6.711], [1.113, 1.993, 7.639], [7.798, 0.003, 10.703], [9.478, 5.517, 9.433], [9.356, 8.502, 9.238], [8.195, 10.71, 5.454], [9.908, 4.314, 2.245], [5.001, 6.362, 3.085], [8.036, 2.368, 4.447], [8.675, 5.227, 6.787], [8.763, 8.048, 6.236], [9.034, 9.549, 3.27], [7.318, 6.875, 8.153], [4.793, 4.569, 4.935], [4.054, 0.335, 3.408], [0.462, 10.089, 9.256], [2.927, 8.616, 3.033], [10.796, 2.883, 4.893], [3.258, 10.78, 8.696], [0.019, 0.569, 0.434], [10.76, 8.964, 0.895], [2.218, 8.816, 7.379], [9.251, 0.763, 9.083], [0.9, 7.033, 9.551], [1.299, 10.437, 2.517], [10.314, 10.554, 6.735], [3.516, 1.806, 1.24], [5.966, 8.359, 10.037], [6.75, 6.815, 5.479], [3.1, 4.147, 10.053], [9.124, 3.042, 10.799], [7.008, 1.365, 8.207], [2.449, 9.697, 0.209], [9.086, 6.394, 0.988], [5.311, 5.369, 8.055], [6.402, 2.052, 0.416], [1.894, 4.868, 3.822], [2.642, 3.628, 6.413], [10.317, 0.483, 4.275], [2.793, 6.937, 0.823], [3.378, 4.394, 1.651], [7.271, 3.697, 9.151], [7.69, 4.73, 4.448], [5.714, 3.014, 2.721], [6.714, 3.443, 6.536], [2.753, 6.417, 6.166], [3.72, 9.709, 5.435], [9.997, 7.556, 4.211], [4.253, 2.537, 8.134], [0.528, 7.177, 2.244], [7.519, 9.697, 7.678], [6.096, 8.575, 2.152], [8.464, 8.888, 0.847]], "Ta": [[2.348, 10.156, 4.156], [9.842, 9.378, 5.039], [9.832, 4.739, 0.4], [7.758, 1.972, 9.991], [9.306, 6.935, 8.247], [9.574, 7.816, 2.164], [1.789, 8.517, 1.536], [9.718, 10.058, 10.413], [1.776, 7.047, 7.653], [5.214, 1.319, 1.846], [6.591, 9.378, 0.524], [2.464, 3.229, 8.367], [6.23, 3.515, 4.445], [0.269, 1.346, 6.087]], "Ti": [[8.344, 0.691, 3.693], [6.743, 8.311, 6.69], [9.024, 3.627, 5.565], [6.213, 7.568, 3.69], [5.171, 6.814, 9.161], [2.381, 3.124, 0.747], [0.304, 4.123, 3.543], [8.653, 6.421, 4.971], [7.012, 4.813, 7.8], [0.07, 1.019, 2.204], [4.271, 5.922, 1.478], [5.582, 1.903, 7.144], [1.855, 0.089, 9.891], [2.061, 5.84, 10.18], [3.031, 4.887, 5.261], [5.293, 10.8, 4.771], [3.853, 9.692, 7.388], [8.486, 0.302, 7.37]]}}, "run_times": ["melt and quench on the learned potential PET-MAD-S 1.6 (with VASP's single points, to correct its pressure), 3 runs (103 atoms): 5,602 to 8,172 s each on 4 vCPUs (AMD EPYC).", "r²SCAN+rVV10 relaxation in VASP, 6 runs (96 to 103 atoms): 533 to 8,308 s each on 16 vCPUs (AMD EPYC, Intel Xeon).", "r²SCAN response to a field in VASP, 4 runs (96 to 103 atoms): 867 to 3,500 s each on 16 vCPUs (AMD EPYC, Intel Xeon).", "r²SCAN+rVV10 force constants in VASP, 4 runs (96 to 103 atoms): 612 to 1,184 s each on 16 vCPUs (AMD EPYC).", "r²SCAN+rVV10 elastic constants in VASP, 6 runs (96 to 103 atoms): 899 to 1,619 s each on 16 vCPUs (AMD EPYC, Intel Xeon).", "HSE06 levels in VASP, 4 runs (96 to 103 atoms): 180 to 322 s each on 16 vCPUs (AMD EPYC, Intel Xeon).", "r²SCAN optical spectrum in VASP, 4 runs (96 to 103 atoms): 924 to 1,248 s each on 16 vCPUs (AMD EPYC).", "melt and quench on the learned potential PET-MAD-S 1.6, 3 runs (96 atoms): 8,002 to 9,063 s each on 4 vCPUs (AMD EPYC)."]}